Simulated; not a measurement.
{"formula": "GaSbTe3", "space_group": "P2_1/m", "property": "one free layer's structure and bands, and the energy to peel it off the crystal", "method": {"name": "r²SCAN+rVV10, with HSE06 for the gap that is marked so", "program": "dft", "known_error": "In our tests its exfoliation energies lay within the wide scatter of measurements for three crystals and 35% under the one measurement for a fourth, the gaps of 11 monolayers were on average a fifth narrower than tunnelling spectra give on a substrate (which itself narrows them), and the ionisation energies of three dichalcogenides were within 0.15 eV of the usual values on a substrate, so that with the narrow gaps their affinities came out 0.4 to 0.6 eV too large, while wide-gap BN's ionisation energy was 1.5 eV too small. Those tests were all without HSE06."}, "notes": ["X lies along the layer's a, and Y along its b.", "The layer's other figures leave out spin–orbit coupling.", "The shortest contact between the crystal's layers is Te–Te.", "The layer was relaxed with about 14 Å of vacuum between its images, keeping its symmetry, and wasn't tested for distortions or unstable vibrations. Its cell is converged to about 0.3% by its stress, with any steps made between relaxations in fixed cells.", "The space group and the ground state are the bulk crystal's, as are the sizes of the errors in the later notes, though their warnings about the method hold for the layer too.", "The remaining notes are on the crystal's structure and ground state.", "Without spin–orbit coupling, a narrow gap in r²SCAN+rVV10 of a compound of Sb, Te, Hg or Tl can be too wide as well as too narrow."], "caution": "Some of these results are doubtful; see the notes after them.", "values": {"exfoliation_energy_meV_per_Å2": 16.3, "exfoliation_energy_meV_per_atom": 48, "exfoliation_energy_from_a_better_stacking_meV_per_Å2": 16.8, "layer_band_gap_eV": 0.38, "layer_gap_is_direct": false, "layer_least_direct_gap_eV": 0.6, "layer_valence_top_at": "a point 0.4 of the way from Γ to X", "layer_conduction_bottom_at": "Γ", "layer_band_gap_hse06_eV": 0.67, "layer_band_gap_with_spin_orbit_eV": 0.34, "layer_ionisation_energy_eV": 4.92, "layer_electron_affinity_eV": 4.53, "layer_magnetic_order": "none", "layer_thickness_between_outermost_nuclei_Å": 8.39, "layer_strain_when_freed_percent": 0.0, "layer_spacing_in_the_crystal_Å": 11.39, "shortest_contact_between_layers_Å": 3.91}, "structure": {"free_layer": {"layer_group_in_its_standard_setting": "p2_1/m11", "cell": {"a": 4.231, "b": 6.896, "gamma": 90.0}, "columns": ["element", "x", "y", "height_Å"], "atoms": [["Ga", 0.25, 0.0503, -2.953], ["Ga", 0.75, 0.9497, 2.953], ["Sb", 0.75, 0.486, -1.995], ["Sb", 0.25, 0.514, 1.995], ["Te", 0.75, 0.2157, -4.194], ["Te", 0.25, 0.6927, -3.678], ["Te", 0.25, 0.2213, -0.622], ["Te", 0.75, 0.7787, 0.622], ["Te", 0.75, 0.3073, 3.678], ["Te", 0.25, 0.7843, 4.194]], "relaxed_in": "r²SCAN+rVV10"}, "bulk_crystal": {"cell": {"a": 6.896, "b": 4.231, "c": 11.515, "beta": 98.62}, "sites": [["Ga", "2e", 0.0194, 0.25, 0.2578], ["Sb", "2e", 0.4421, 0.25, 0.8255], ["Te", "2e", 0.1213, 0.25, 0.6342], ["Te", "2e", 0.3933, 0.25, 0.3248], ["Te", "2e", 0.7932, 0.25, 0.0538]], "relaxed_in": "r²SCAN+rVV10", "starting_structure": "a calculated one from the Alexandria database"}}, "ground_state": {"method": "r²SCAN+rVV10", "program": "dft", "energy_above_hull_meV_per_atom": 45, "magnetic_order": "none"}, "notes_on_the_results": {"notes": ["By an estimate from runs of rigid layers, the crystal would gain 0.5 meV/Å² by sliding its layers to another stacking.", "Where the edges lie is less sure than the gap, since other valleys may come close.", "In HSE06, by the DFT code, at the same positions and without spin–orbit coupling, the layer's gap is 0.67 eV, indirect by 0.24 eV. The crystal's gap in HSE06 is 0.52 eV.", "In the DFT code's r²SCAN+rVV10, the layer's gap is 0.34 eV with spin–orbit coupling and 0.39 eV without. The gaps alone don't show whether it has inverted the bands."]}, "run_times": {"this_property": ["r²SCAN+rVV10 single point, 6 runs (10 atoms, 160 k-points): 10 to 13 s each on 16 vCPUs (AMD EPYC), summing to 68 s.", "r²SCAN+rVV10 single point, 3 runs (10 atoms): from 17 s (18 k-points) to 27 s (40 k-points, cell with vacuum) on 4 vCPUs (AMD EPYC), summing to 66 s.", "r²SCAN+rVV10 relaxation in a fixed cell, 3 runs (10 atoms, 40 k-points, cell with vacuum): from 15 s to 21 s (both of those: 5 steps) on 16 vCPUs (AMD EPYC), summing to 53 s.", "r²SCAN+rVV10 single point with band energies, 4 runs (10 atoms, cell with vacuum): from 13 s (40 k-points, bands at 73 k-points) to 26 s (40 k-points, bands at 69 k-points) on 16 vCPUs (AMD EPYC), summing to 73 s.", "HSE06 single point with band energies, 5 runs (10 atoms): from 35 s (70 k-points, bands at 14 k-points) to 52 s (24 k-points, bands at 5 k-points, cell with vacuum) on 32 vCPUs (AMD EPYC), summing to 3.5 min.", "r²SCAN+rVV10+SOC single point with band energies, 2 runs (10 atoms, 18 k-points): 19 s (bands at 16 k-points) and 31 s (with a search for the band edges over many further k-points) on 16 vCPUs (AMD EPYC).", "Together these used 3.0 vCPU-hours."]}}